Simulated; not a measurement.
{"formula": "ZnO", "space_group": "P6_3/mmc", "property": "refractive index and optical absorption", "method": {"name": "r²SCAN by independent particles, moved to HSE06's gap, without excitons, local fields, phonons or spin–orbit coupling", "program": "dft", "known_error": "In our tests on 54 crystals with direct gaps over 1.2 eV, it missed the refractive index measured below the gap by 3% on average, while Abbe numbers were about a quarter too high, and absorption near the edge was often only half the measured."}, "notes": ["The onsets share the error of HSE06's gap. In our tests on 31 oxides and halides of Zn, Cd, Ga, In, Ge, Sn or Sb, HSE06's gap was nearly always narrower than the measured one, by 0.55 eV on average.", "The remaining notes are on the crystal's structure and ground state.", "The gap of an oxide of Zn, Cd, In or tetravalent Sn in r²SCAN is often half the real one."], "caution": "The crystal's structure or ground state is in some doubt; see the notes after the results.", "structure": {"cell": {"a": 3.417, "c": 4.477}, "sites": [["Zn", "2c", "1/3", "2/3", 0.25], ["O", "2d", "1/3", "2/3", 0.75]], "relaxed_in": "r²SCAN", "starting_structure": "a calculated one from the Open Quantum Materials Database"}, "values": {"refractive_index_at_long_wavelengths": 1.96, "electronic_permittivity": 3.82, "refractive_index_at_589_nm": 2.03, "refractive_index_at_589_nm_by_polarisation": {"across c": 2.03, "along c": 2.02}, "birefringence_at_long_wavelengths": 0.015, "birefringence_at_589_nm": 0.005, "abbe_number": 14, "onset_of_direct_absorption_at_1_per_μm_eV": 2.82, "onset_above_band_gap_eV": 0.09, "onset_of_direct_absorption_at_10_per_μm_eV": 3.9, "direct_absorption_at_589_nm_per_μm": 0, "efficiency_of_an_ideal_solar_cell_0.5_μm_thick_by_direct_absorption_percent": 6.5}, "measured": ["Measured on ZnO (wurtzite, P63mc): electronic permittivity 3.74.", "Measured on ZnO (wurtzite, P63mc): electronic permittivity 3.7 (298 K).", "Measured on ZnO (P63mc): electronic permittivity 3.72.", "Measured on ZnO (zincite, P63mc): refractive index 2.013 (at 589 nm).", "Measured on ZnO (P63mc): refractive index 1.94 (single crystal, in the basal plane, typical value).", "Measured on ZnO (P63mc): refractive index 1.95 (single crystal, at 1550 nm, along c, hydrothermally grown, rutile prism coupling).", "Measured on ZnO (zincite, P63mc): refractive index 2.008 (at 589 nm).", "Measured on ZnO (P63mc): refractive index 2.008 (in the basal plane, 298 K).", "Measured on ZnO (zincite, P63mc): refractive index 2.029 (at 589 nm, along c).", "Measured on ZnO (P63mc): refractive index 2.1 (at 525 nm, approximate, for 500-550 nm).", "Measured on ZnO (wurtzite, P63mc): refractive index 2.02 (single crystal, at 589 nm, in the basal plane, 298 K).", "Measured on ZnO (wurtzite, P63mc): refractive index 2.015 (along c, wavelength within 546-633 nm).", "Measured on ZnO (hexagonal, P63mc): size of the birefringence 0.016 (at 589 nm).", "Measured on ZnO (zincite, P63mc): size of the birefringence 0.016 (at 589 nm, natural crystal, 99.63% ZnO)."], "ground_state": {"method": "r²SCAN", "program": "dft", "energy_above_hull_meV_per_atom": 59, "magnetic_order": "none"}, "notes_on_the_results": {"notes": ["Every transition is moved up by 1.29 eV, which makes the least direct gap 2.80 eV, as in HSE06. The band gap in HSE06 is 2.73 eV, and without phonons nothing is absorbed between the two.", "The transition across r²SCAN's least direct gap, at Γ, is allowed: its Kane energy 2|p|²/m is 3.79 eV, as a mean over polarisations (5.7 across c and 0.00 along c). That is summed over the 2 transitions within about 0.03 eV of the lowest.", "Some polarisation reaches 1 per μm at 2.81 eV, and at 3.44 eV all of them do, a spread of 0.63 eV. By axis, it is first reached at 2.81 eV across c and 3.44 eV along c.", "Up to 10 eV, the mean ε₂, smoothed by 0.1 eV, has a peak of 3.0 at 8.3 eV.", "Sunlight (AM1.5G) offers 3.7 mA/cm² above the band gap of 2.73 eV, of which a film 500 nm thick on a mirror, with no reflection at its front, absorbs 2.9 by direct transitions. With only the radiative loss of a perfect absorber with that gap, a film's efficiency would be 6.5%.", "The remaining notes are on the crystal's structure and ground state.", "The crystal lies 59 meV per atom above another structure of this formula, a measured one (COD 2300450) in space group P6_3mc."]}, "run_times": {"this_property": ["HSE06 single point with band energies (4 atoms, 384 k-points, bands at 1 k-point): 8 s on 16 vCPUs (Intel Xeon).", "r²SCAN single point with independent-particle optics (4 atoms, 448 k-points, 30 bands, k·p interpolation between the k-points): 23 s on 4 vCPUs (Intel Xeon).", "r²SCAN single point with independent-particle optics (4 atoms, 448 k-points, 1 k-point for the optics, 7 empty bands): 4 s on 4 vCPUs (Intel Xeon).", "Together these used 3.9 vCPU-minutes."]}}